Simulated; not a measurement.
{"formula": "CaFe2I8", "space_group": "C2/m", "property": "altermagnetism and spin splitting", "method": {"name": "r²SCAN+U+rVV10 (U = 2.5 eV on Fe)", "program": "dft", "known_error": "Its classing of a given order agreed with a second analysis for all 137 antiferromagnets in our tests, so it is as sure as the calculated order and structure."}, "notes": ["In the calculated order, spins are opposed in all of the Fe–Fe pairs at 5.19 Å and in none at 5.45 Å. The real crystal's pattern can be another.", "The values leave out spin–orbit coupling.", "The remaining notes are on the crystal's structure and ground state.", "In our tests on five chlorides and bromides, the gap in r²SCAN with a U was up to 1.5 eV too narrow.", "With spin–orbit coupling a gap in r²SCAN+U+rVV10 is usually too narrow, so it needn't be nearer the real one than the gap without.", "r²SCAN+U+rVV10 can choose the wrong magnetic order, or give one to a crystal that really has none."], "caution": "The crystal's structure or ground state is in some doubt; see the notes after the results.", "values": {"is_altermagnet": false, "largest_spin_moment_within_a_sphere_μB": 3.81}, "structure": {"cell": {"a": 14.967, "b": 8.556, "c": 7.015, "beta": 93.49}, "sites": [["Ca", "2a", 0, 0, 0], ["Fe", "4i", 0.1756, 0, 0.6275], ["I", "4i", 0.1777, 0, 0.2609], ["I", "4i", 0.3352, 0, 0.7579], ["I", "8j", 0.0894, 0.2424, 0.7423]], "relaxed_in": "r²SCAN+U+rVV10 (U = 2.5 eV on Fe)", "starting_structure": "a calculated one from the Alexandria database"}, "ground_state": {"method": "r²SCAN+U+rVV10", "program": "dft", "energy_above_hull_meV_per_atom": 84, "magnetic_order": "antiferromagnetic"}, "notes_on_the_results": {"notes": ["It isn't an altermagnet, since a translation takes one spin's atoms to the other's, which makes the two spins' bands the same at every k-point. None of the orders that were searched is one.", "The remaining notes are on the crystal's structure and ground state.", "The crystal's relaxation moved far from the starting structure.", "The ground state's band edges weren't searched for again with spin–orbit coupling, so its gap with that may be too wide."]}}